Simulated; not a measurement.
{"property": "core-level binding energies and their shifts (XPS)", "surface": "bare amorphous InGaZnO₄", "species": "AlCl3 (aluminium trichloride), adsorbed whole. Its Al is bonded to 2 O of the surface; 1 of its Cl is bonded to 1 Zn of the surface; 1 of its Cl is bonded to 1 In of the surface.", "structure_from": "r²SCAN+rVV10 in our DFT code relaxed it, after a search with a learned potential. It's the lowest structure found in which the adsorbate stays whole, and its reactions, which may lead lower, weren't searched for. In that functional it lies at -3.91 eV from the clean slab and the free adsorbate.", "series": ["Core levels after adsorption of the methylaluminium chlorides on bare amorphous InGaZnO₄, changing the number of Cl", "Core levels after adsorption of compounds of Al on bare amorphous InGaZnO₄, changing the ligands", "Core levels after adsorption of the compounds MCl3 on bare amorphous InGaZnO₄, changing the central atom M"], "slab": "The slab was cut from a glass that the learned potential PET-MAD-S 1.6 quenched from the melt, and that r²SCAN+rVV10 relaxed to zero stress. Its lower part is held, and carries three split water molecules. That potential placed the water, and annealed the slab, and r²SCAN+rVV10 then chose among several forms. Here its cell has 51 O, 12 Zn, 12 In, 12 Ga, 6 H, Al and 3 Cl in all, on 1.16 nm², which makes 0.86 of the added species per nm². This is one patch of 1.2 nm² of one glass, whose sites differ from each other and from other patches'.", "definition": "A binding energy is the energy that takes one electron out of that atom's core shell, with the other electrons relaxed and the nuclei held, as in the main line of an X-ray photoelectron spectrum (XPS). It counts from the clean face's vacuum level, with the substrate's own lines held where they are on the clean face, as spectra are aligned in practice. A measured spectrum counts from the sample's Fermi level, and so lies several eV lower, so it's the distances between the lines here, the substrate's included, that compare with one. A shift is this line less the other, so that a positive one is a higher binding energy. Its initial-state part is the change in the depth of the shell's Kohn–Sham level without a hole, and its final-state part is the rest, which is negative where the hole is better screened. Satellites, multiplets and vibrations are left out.", "method": "Plane-wave PAW DFT in VASP 6.6.1, in r²SCAN, HSE06 and PBEsol, all on that one structure, with a cutoff of 450 eV, real-space projectors, Gaussian smearing of 0.05 eV, the Γ point, and the Coulomb kernel cut off across the vacuum. The PAW files are O, Zn, In_d, Ga_d, H, Al_GW and Cl_GW. Each energy is the difference of two self-consistent total energies, with and without the hole (ΔSCF). The hole is spherical and has no spin, and the rest of the core is frozen. The runs have no spin. The electron leaves the slab. Our own classical correction turns the thin slab, with a hole in every cell, into a thick solid with one hole. It treats the hole as a charge in a layered dielectric (after Komsa and Pasquarello, Phys. Rev. Lett. 110, 095505, 2013), whose permittivity is the slab's own answer to a field in r²SCAN. With a hole the bands' fillings are held, with few or no empty bands, so VASP's warnings of too few bands and of their order are expected. The energy is minimised until a step gains under 3 meV, or for at most 16 steps (twice, if those still gain over 30), in PBEsol from the ground state's orbitals, and then in each other functional from the last one's. That aims at the state which grows out of the ground state, though where the hole pulls an empty level down, electrons can drift into it. Charges are Bader's, from critic2, and count the hole's own. They're only a rough guide to a shift, since a hole makes its atom's basin swell, and the border between two atoms of one element moves easily. So a species' gain of Bader electrons overstates what the hole draws from the slab, most of all where its atom is bonded to the surface. A bond here is a distance within about 0.4 Å of the sum of two covalent radii.", "scale": "The calculation gives only differences, so each functional is made to match one measured line of each element, which no shift depends on: Al 2p3/2 at 72.7 eV from the Fermi level in aluminium (as given by Preobrajenski et al., 2021), with HSE06 made to match r²SCAN on AlCl3 gas instead; Cl 2p3/2 at 207.39 eV in HCl gas (as given by Beach, 1985); Zn 2p3/2 at 1021.8 eV from the Fermi level in zinc (as given by the X-Ray Data Booklet), with HSE06 made to match r²SCAN on ZnMe2 gas instead; In 3d5/2 at 443.9 eV from the Fermi level in indium (as given by the X-Ray Data Booklet), with HSE06 made to match r²SCAN on InMe3 gas instead; O 1s at 539.9 eV in H2O gas (as given by Ozaki et al., 2016); Ga 2p3/2 at 1116.4 eV from the Fermi level in gallium (as given by the X-Ray Data Booklet), with HSE06 made to match r²SCAN on GaMe3 gas instead. ", "known_errors": "Our lab check was on OH, water and small molecules on oxides, half of them on TiO₂. r²SCAN missed 14 measured shifts between two lines of one element in one sample by 0.30 eV on average, or 11% of their mean size (HSE06 by 0.31 eV and PBEsol by 0.29 eV), and by 1.1 at most, and had the right sign in 14 of the 14 of 0.2 eV or more. It missed 4 distances between lines of unlike elements by 0.34 eV on average, or 0.16% (HSE06 by 0.26 eV and PBEsol by 0.53 eV), and by 0.5 at most. That met our own marks. It had no case like this one, with such a species on this sort of substrate, so these values' errors may be larger. The scale of Al, Zn, In and Ga is set in a metallic crystal, and carries over to other materials less well. On such scales r²SCAN's binding energies of gases were off from measurements by -0.1 to +0.1 eV for Sn, -1.2 to -0.3 eV for Ti, -1.1 to -0.3 eV for Cr, +0.3 to +0.4 eV for Fe and +0.2 to +0.9 eV for Co (at most 0.3%), and no other element was tested. A distance between such a line and another element's has that error too, and shifts between like compounds should be surer. On the molecules by which we chose the PAW files, r²SCAN's shifts differed on average from those of all-electron PySCF, whose whole core relaxes, by 0.15 eV for Al (6%; 6 molecules; 0.09 eV in the final-state part alone), 0.09 eV for Cl (3%; 7 molecules; 0.03 eV in the final-state part alone), 0.14 eV for Zn (6%; 3 molecules; 0.29 eV in the final-state part alone), 0.04 eV for In (2%; 3 molecules; 0.08 eV in the final-state part alone), 0.03 eV for O (2%; 8 molecules; 0.05 eV in the final-state part alone) and 0.04 eV for Ga (2%; 4 molecules; 0.29 eV in the final-state part alone). In tests on a few insulators and semiconductors, a line moved by 0.03 eV on average and 0.16 at most with the holes twice as far apart, at the same coverage (21 holes, in PBEsol); by 0.03 eV on average and 0.10 at most with a thicker slab (9 holes, in PBEsol); by 0.01 eV on average and 0.08 at most with a finer k-mesh (15 holes, in PBEsol); by 0.03 eV on average and 0.13 at most with a cutoff of 600 eV and exact projectors (9 holes, in r²SCAN). Between our thin slabs of one compound, the distance of the substrate's own lines from each other varies by up to about 0.4 eV (0.7 in SrTiO₃). No shift of a surface species from a free molecule was checked against measurements, and such a one also has the error of the face's vacuum level. The lines are for this coverage, and include the field of the species in the other cells. In three PBEsol tests outside metals, a quarter of the coverage moved a line by 0.14 to 0.37 eV, or 14 to 27% of the species' change to the vacuum level. A line also depends on its structure: bonds 0.02 Å shorter moved one molecule's Hf 4f by 0.22 eV.", "substrate": {"about": "Its own lines are of a hole on one atom near the clean slab's middle, which is only 5 Å under its outermost atoms, moved by their initial-state shifts to the mean of that element's atoms there.", "binding_energy_eV": {"In 3d5/2": {"r²SCAN": 450.38, "HSE06": 450.5, "PBEsol": 450.19}, "Ga 2p3/2": {"r²SCAN": 1123.01, "HSE06": 1123.15, "PBEsol": 1122.76}, "Zn 2p3/2": {"r²SCAN": 1027.16, "HSE06": 1027.3, "PBEsol": 1027.0}, "O 1s": {"r²SCAN": 536.04, "HSE06": 536.05, "PBEsol": 536.09}}, "standard_deviation_of_those_atoms'_levels_in_r²SCAN_eV": {"In": 0.25, "Ga": 0.2, "Zn": 0.23, "O": 0.27}, "electronic_permittivity_in_the_slab's_middle_in_r²SCAN": 4.2, "change_of_the_vacuum_level_from_the_clean_face's_in_r²SCAN_eV": 0.39}, "lines": [{"line": "Al 2p3/2", "atom": "Al1", "which_is": "Al in AlCl3, bonded to 3 Cl, and to 2 O of the surface", "atoms_like_it_with_itself": 1, "bond_lengths_ang": {"Cl": [2.16, 2.34, 2.43], "surface O": [1.82, 1.85]}, "height_over_the_clean_face's_outermost_heavy_atom_ang": 0.0, "binding_energy_eV": {"r²SCAN": 80.74, "HSE06": 80.73, "PBEsol": 80.41}, "shifts": [{"from": "free AlCl3's Al bonded to 3 Cl", "eV": {"r²SCAN": -1.9, "HSE06": -1.91, "PBEsol": -1.99}, "initial-state_part_in_r²SCAN_eV": -0.55, "final-state_part_in_r²SCAN_eV": -1.35}], "in_r²SCAN": {"bader_charge_without_and_with_the_hole_e": [2.44, 2.65], "species'_gain_of_bader_electrons_with_the_hole": 0.32, "correction_for_the_hole's_images_already_included_eV": 2.8}}, {"line": "Cl 2p3/2", "atom": "Cl2", "which_is": "Cl in AlCl3, bonded to Al, and to Zn of the surface", "atoms_like_it_with_itself": 1, "bond_lengths_ang": {"Al": [2.43], "surface Zn": [2.24]}, "height_over_the_clean_face's_outermost_heavy_atom_ang": 0.6, "binding_energy_eV": {"r²SCAN": 204.58, "HSE06": 204.6, "PBEsol": 204.56}, "shifts": [{"from": "free AlCl3's Cl bonded to Al", "eV": {"r²SCAN": -1.85, "HSE06": -1.83, "PBEsol": -1.89}, "initial-state_part_in_r²SCAN_eV": -0.23, "final-state_part_in_r²SCAN_eV": -1.62}], "in_r²SCAN": {"bader_charge_without_and_with_the_hole_e": [-0.7, 0.02], "species'_gain_of_bader_electrons_with_the_hole": 0.24, "correction_for_the_hole's_images_already_included_eV": 2.83}}, {"line": "Cl 2p3/2", "atom": "Cl3", "which_is": "Cl in AlCl3, bonded to Al, and to In of the surface", "atoms_like_it_with_itself": 1, "bond_lengths_ang": {"Al": [2.34], "surface In": [2.59]}, "height_over_the_clean_face's_outermost_heavy_atom_ang": 0.7, "binding_energy_eV": {"r²SCAN": 204.76, "HSE06": 204.79, "PBEsol": 204.72}, "shifts": [{"from": "free AlCl3's Cl bonded to Al", "eV": {"r²SCAN": -1.67, "HSE06": -1.63, "PBEsol": -1.72}, "initial-state_part_in_r²SCAN_eV": -0.04, "final-state_part_in_r²SCAN_eV": -1.63}], "in_r²SCAN": {"bader_charge_without_and_with_the_hole_e": [-0.73, 0.01], "species'_gain_of_bader_electrons_with_the_hole": 0.23, "correction_for_the_hole's_images_already_included_eV": 2.86}}, {"line": "Cl 2p3/2", "atom": "Cl4", "which_is": "Cl in AlCl3, bonded to Al", "atoms_like_it_with_itself": 1, "bond_lengths_ang": {"Al": [2.16]}, "height_over_the_clean_face's_outermost_heavy_atom_ang": 0.9, "binding_energy_eV": {"r²SCAN": 204.3, "HSE06": 204.31, "PBEsol": 204.28}, "shifts": [{"from": "free AlCl3's Cl bonded to Al", "eV": {"r²SCAN": -2.13, "HSE06": -2.12, "PBEsol": -2.17}, "initial-state_part_in_r²SCAN_eV": -0.81, "final-state_part_in_r²SCAN_eV": -1.32}], "in_r²SCAN": {"bader_charge_without_and_with_the_hole_e": [-0.78, 0.02], "species'_gain_of_bader_electrons_with_the_hole": 0.16, "correction_for_the_hole's_images_already_included_eV": 2.92}}, {"line": "Zn 2p3/2", "atom": "Zn5", "which_is": "surface Zn bonded to 3 O, and to Cl of the species", "atoms_like_it_with_itself": 1, "bond_lengths_ang": {"O": [1.91, 1.98, 2.05], "species Cl": [2.24]}, "height_over_the_clean_face's_outermost_heavy_atom_ang": -1.7, "binding_energy_eV": {"r²SCAN": 1027.69, "HSE06": 1027.82, "PBEsol": 1027.52}, "shifts": [{"from": "the substrate's own line", "eV": {"r²SCAN": 0.53, "HSE06": 0.53, "PBEsol": 0.52}, "initial-state_part_in_r²SCAN_eV": 0.47, "final-state_part_in_r²SCAN_eV": 0.06}], "in_r²SCAN": {"bader_charge_without_and_with_the_hole_e": [1.25, 1.83], "correction_for_the_hole's_images_already_included_eV": 2.63}}, {"line": "In 3d5/2", "atom": "In6", "which_is": "surface In bonded to 4 O, and to Cl of the species", "atoms_like_it_with_itself": 1, "bond_lengths_ang": {"O": [1.96, 2.08, 2.09, 2.38], "species Cl": [2.59]}, "height_over_the_clean_face's_outermost_heavy_atom_ang": -1.1, "binding_energy_eV": {"r²SCAN": 450.53, "HSE06": 450.61, "PBEsol": 450.37}, "shifts": [{"from": "the substrate's own line", "eV": {"r²SCAN": 0.14, "HSE06": 0.11, "PBEsol": 0.18}, "initial-state_part_in_r²SCAN_eV": 0.02, "final-state_part_in_r²SCAN_eV": 0.12}], "in_r²SCAN": {"bader_charge_without_and_with_the_hole_e": [1.84, 2.27], "correction_for_the_hole's_images_already_included_eV": 2.65}}, {"line": "O 1s", "atom": "O7", "which_is": "surface O bonded to Ga, Zn and In, and to Al of the species", "atoms_like_it_with_itself": 1, "bond_lengths_ang": {"Ga": [1.92], "Zn": [2.05], "In": [2.36], "species Al": [1.85]}, "height_over_the_clean_face's_outermost_heavy_atom_ang": -1.7, "binding_energy_eV": {"r²SCAN": 536.86, "HSE06": 536.86, "PBEsol": 536.87}, "shifts": [{"from": "the substrate's own line", "eV": {"r²SCAN": 0.82, "HSE06": 0.82, "PBEsol": 0.78}, "initial-state_part_in_r²SCAN_eV": 0.6, "final-state_part_in_r²SCAN_eV": 0.22}], "in_r²SCAN": {"bader_charge_without_and_with_the_hole_e": [-1.42, -0.87], "correction_for_the_hole's_images_already_included_eV": 2.62}}, {"line": "O 1s", "atom": "O8", "which_is": "surface O bonded to Ga and In, and to Al of the species", "atoms_like_it_with_itself": 1, "bond_lengths_ang": {"Ga": [1.82], "In": [2.09], "species Al": [1.82]}, "height_over_the_clean_face's_outermost_heavy_atom_ang": -0.3, "binding_energy_eV": {"r²SCAN": 536.55, "HSE06": 536.57, "PBEsol": 536.62}, "shifts": [{"from": "the substrate's own line", "eV": {"r²SCAN": 0.52, "HSE06": 0.53, "PBEsol": 0.53}, "initial-state_part_in_r²SCAN_eV": 0.01, "final-state_part_in_r²SCAN_eV": 0.51}], "in_r²SCAN": {"bader_charge_without_and_with_the_hole_e": [-1.38, -0.83], "correction_for_the_hole's_images_already_included_eV": 2.71}}], "agreement_of_the_functionals": {"shifts_whose_sign_they_agree_on": 8, "shifts_whose_sign_they_disagree_on": 0, "their_mean_span": "0.05 eV, or 4% of the shifts' mean size"}, "clean_face's_top_atoms'_binding_energies_in_r²SCAN_eV": ["Zn bonded to 3 O, 3.0 Å deep: 1027.48", "Zn bonded to 3 O, 1.9 Å deep: 1028.13", "O bonded to Ga and In, 0.0 Å deep: 535.19", "In bonded to 4 O, 1.1 Å deep: 450.23", "O bonded to 2 Ga and Zn, 3.1 Å deep: 536.43", "O bonded to Zn and 2 Ga, 0.9 Å deep: 537.14", "O bonded to Ga, Zn and In, 2.0 Å deep: 536.06", "O bonded to Ga, Zn and In, 2.1 Å deep: 536.50", "O bonded to 3 Ga, 2.8 Å deep: 535.98", "O bonded to 3 Ga, 1.5 Å deep: 537.15", "O bonded to 2 Ga, 0.4 Å deep: 535.70"], "structure": {"about": "In Å, with z along the outward normal. The atoms with lines are numbered, and the rest of the species and the slab's nearest atoms follow.", "cell_ang": [[10.829, 0.0, 0.0], [0.318, 10.751, 0.0], [0.0, 0.0, 23.0]], "atoms": ["Al1 0.00 0.00 0.00", "Cl2 -0.82 -2.22 0.57", "Cl3 2.03 -0.95 0.69", "Cl4 -1.72 0.99 0.86", "Zn5 -1.03 -2.24 -1.67", "In6 2.82 0.73 -1.11", "O7 -0.58 -0.24 -1.75", "O8 1.02 1.47 -0.32", "Ga 0.71 2.87 -1.44", "O -2.86 -2.34 -2.23", "Ga -1.79 1.16 -2.23", "O 4.70 1.26 -0.94", "O 0.35 -3.38 -2.51", "O 2.17 -0.70 -2.47", "In 0.61 -0.23 -3.79", "O 2.11 2.48 -2.55", "O -1.03 1.09 -3.98", "Ga -3.33 -4.07 -1.86", "O -1.15 2.83 -1.77", "Ga 5.51 1.09 -2.51", "Ga -0.15 -3.76 -4.26", "O -3.49 0.65 -2.42", "O -1.97 -5.10 -2.83", "O 0.45 4.61 -0.90", "O -0.07 -1.96 -4.83", "Zn 2.36 -2.56 -2.35", "O 5.13 -0.52 -3.45", "In -3.66 -1.05 -3.71", "Zn 1.64 5.89 -1.47"]}, "run_times": ["the ground state of a slab in VASP, in PBEsol and then r²SCAN and then HSE06, with its answer to a field (97 atoms): 1,850 s on 16 vCPUs (AMD EPYC).", "a core hole of a slab in VASP, in PBEsol and then r²SCAN and then HSE06, 8 runs (97 atoms): 673 to 1,261 s each on 16 vCPUs (AMD EPYC, Intel Xeon)."]}